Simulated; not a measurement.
{"formula": "LiLa2IrO6", "space_group": "P2_1/c", "property": "lattice thermal conductivity", "of": {"temperature_K": 600}, "method": {"name": "the phonons' Boltzmann equation with three-phonon, four-phonon and isotope scattering but none by spins, and wave-like tunnelling between branches, on forces from r²SCAN", "program": "The DFT code, phono3py 4.13 and FourPhonon 1.3, with our own scripts for the force constants", "known_error": "Our test against measurement left out runs that failed such a check."}, "notes": ["Wavevectors q are in the reciprocal axes of the conventional cell.", "The values leave out spin–orbit coupling.", "The remaining notes are on the crystal's structure and ground state.", "The magnetic orders were compared without spin–orbit coupling, which is strong on Ir, and can change which is lowest.", "r²SCAN can choose the wrong magnetic order, or give one to a crystal that really has none."], "caution": "Some of these results are doubtful; see the notes after them.", "structure": {"cell": {"a": 5.528, "b": 5.627, "c": 9.566, "beta": 124.04}, "sites": [["Li", "2a", 0, 0, 0], ["La", "4e", 0.2366, 0.0505, 0.7456], ["Ir", "2d", 0.5, 0, 0.5], ["O", "4e", 0.1663, 0.1993, 0.4558], ["O", "4e", 0.2679, 0.7203, 0.4592], ["O", "4e", 0.3325, 0.0171, 0.2541]], "relaxed_in": "r²SCAN", "starting_structure": "a measured one from the Crystallography Open Database"}, "values": {"conductivity_W_per_m_K": null}, "ground_state": {"method": "r²SCAN", "program": "dft", "energy_above_hull_meV_per_atom": 0, "magnetic_order": "antiferromagnetic"}, "notes_on_the_results": {"notes": ["The conductivity isn't settled, since the fitted force constants miss the cubic forces by 26.1%, where the limit is 25%. That is a failure of the fit, which in a magnet or a metal can come of the electrons changing their state as the atoms move.", "The solution itself came to 1.86 W/(m K), as a mean over directions. That and the figures below may be far off, and count as no values. The force constants were fitted to the forces in 36 randomly displaced supercells, with Born charges found by perturbation theory with PBEsol+U, on the crystal as relaxed in that, with a U of 2.5 eV on Ir.", "By direction, the solution came to 1.81 W/(m K) along a, 1.67 along b and 1.85 along c, and its principal values are 1.67, 1.73 and 2.18. The lowest lies along b.", "The forces are those of the antiferromagnetic state that was calculated, at 0 K. Its spins then have less symmetry than the crystal, so the fit averages the force constants over their domains, and misses the harmonic forces by 1.2%. Heat that the spins carry is left out, and so is their scattering of phonons. That scattering would lower the lattice's part, above all where the spins are disordered. In our test at 300 K, MnF₂, MnO and MnTe, and NiO and Fe₂O₃ with a U, came out at 0.7 to 1.4 times their measured conductivities, but Cr₂O₃ at 3.4 times.", "The heat capacity is 3.17 MJ/(m³ K). In displacements as large as classical thermal motion's, the cubic forces are 24% of the harmonic ones. The strongest bonds set that figure, which says little of a loosely held atom. Over all the modes, most of which carry little heat, the phonons' widths are on average 6.5% of their frequencies. Four-phonon collisions make 9% of the scattering of those that carry the heat.", "Half of the heat is carried by phonons below 49 cm⁻¹, and nine tenths below 131, in a spectrum that reaches 687 and whose widest gap runs from 455 to 502. Half is carried by free paths of over 14 nm, in modes that hold 0.54% of the heat capacity. Half is carried by phonons that are faster than 2.5 km/s, and half by those that live longer than 4.5 ps. These medians follow whichever modes still carry the heat, so more scattering can raise them.", "By frequency, in steps of 50 cm⁻¹ from zero, the shares of the heat are 51, 34, 6, 1, 0, 0, 1, 1 and 0%, with 5% above 450. By branch, counted from the lowest at each wavevector, the first 6 carry 24, 27, 23, 5, 4 and 2%, and the other 54 together 16%.", "These are the 8 modes with the largest shares of the heat on this mesh of 315 wavevectors, each with its number of equivalent wavevectors, its frequency, speed and lifetime, and their joint share: branch 2 at q = (0, 1/7, 0), ×2, 25 cm⁻¹, 2.9 km/s, 27 ps, 3.7%; branch 2 at q = (0, 0, 1/5), ×2, 25 cm⁻¹, 3.0 km/s, 29 ps, 3.4%; branch 3 at q = (1/9, 0, 0), ×2, 42 cm⁻¹, 4.9 km/s, 9.9 ps, 3.2%; branch 3 at q = (1/9, 0, −1/5), ×2, 37 cm⁻¹, 4.6 km/s, 11 ps, 3.0%; branch 3 at q = (0, 0, 1/5), ×2, 45 cm⁻¹, 5.1 km/s, 7.5 ps, 2.6%; branch 3 at q = (0, 1/7, 1/5), ×4, 57 cm⁻¹, 4.4 km/s, 5.5 ps, 2.6%; branch 1 at q = (0, 0, 1/5), ×2, 22 cm⁻¹, 3.0 km/s, 20 ps, 2.5%; branch 3 at q = (1/9, 1/7, −1/5), ×4, 53 cm⁻¹, 4.2 km/s, 5.2 ps, 2.3%. The modes nearest Γ also stand for the longer waves that the mesh misses, so their shares, and those of the lowest frequencies, depend on the mesh.", "It would be 7% higher without four-phonon scattering, the same with one isotope of each element, and the same by relaxation times, which treat every collision as resisting the flow. Tunnelling between modes gives 26% of it, or 0.49 W/(m K), which is left out of the shares of the heat above. Our own correction for the longest sound waves, which phono3py's mesh samples poorly, gives 13% of the conductivity. In grains of 100 nm, whose walls scatter every phonon, it is 1.61 W/(m K), or 87% as much. That includes 0.49 W/(m K) of tunnelling, which was calculated again with the walls' scattering added to the modes' widths. Of the heat in those grains, tunnelling aside, half is carried below 55 cm⁻¹ and nine tenths below 169, and the lowest three branches carry 69%. With tunnelling, the conductivity within such a grain is 1.60 W/(m K) along a, 1.47 along b and 1.59 along c. Tunnelling isn't calculated again for the mean values without four-phonon scattering and with one isotope of each element, but is held at 0.49 W/(m K).", "By the fitted force constants, the lowest optical mode at Γ is 75 cm⁻¹, with 72% of its kinetic energy on La and 19% on Ir; and the lowest mode of the waves that double the cell, at q = (1/2, 1/2, 1/2), is 51 cm⁻¹, with 77% of its kinetic energy on La and 14% on Ir. A mode can be low because its atoms are heavy, so these shares needn't show which atom is held most loosely.", "At 600 K its phonons are strongly damped. Heat then also shifts their frequencies, which is left out, and can change the value by a third or more.", "A separate calculation of its harmonic spectrum, by frozen waves, found no imaginary mode at its own wavevectors.", "The remaining notes are on the crystal's structure and ground state.", "The ground state's band edges weren't searched for again with spin–orbit coupling, so its gap with that may be too wide.", "Without a U, the gap in r²SCAN of a compound with moments on an open d shell can be several times too narrow.", "By the formula's charges, its Ir has four 5d electrons, and in an octahedron spin–orbit coupling usually leaves such an ion with no moment (J = 0). So the real crystal may well have no moments on Ir, and no order of them. In our tests K₂OsBr₆ and Ba₂YIrO₆ kept their moments even with the coupling, though both are really non-magnetic (Warzanowski et al., doi:10.1103/PhysRevB.108.125120, 2023; and Hammerath et al., arXiv:1707.06027, 2017)."]}, "run_times": {"this_property": ["Drawing of randomly displaced supercells: 4 s on 4 vCPUs (AMD EPYC).", "r²SCAN single point, 38 runs (spin-polarised): from 2.1 min (120 atoms, 12 k-points) to 10 min (200 atoms, 12 k-points) on 16 vCPUs (AMD EPYC), summing to 3.7 h.", "r²SCAN single point, 2 runs (200 atoms, 30 k-points, spin-polarised): 8.0 to 11 min each on 32 vCPUs (AMD EPYC).", "PBEsol+U single point, 2 runs (40 atoms, 16 k-points, spin-polarised): 38 to 46 s each on 4 vCPUs (AMD EPYC).", "PBEsol+U single point, 2 runs (40 atoms, spin-polarised): 41 s (80 k-points) and 44 s (96 k-points) on 16 vCPUs (AMD EPYC).", "PBEsol+U search for the lowest filling of the orbitals (40 atoms, 6 k-points, spin-polarised, light settings): 2.2 min on 4 vCPUs (AMD EPYC).", "PBEsol+U relaxation (40 atoms, 54 k-points, spin-polarised, 7 steps): 70 s on 16 vCPUs (AMD EPYC).", "PBEsol+U single point with band energies, 3 runs (40 atoms, 80 k-points, spin-polarised): from 74 s (bands at 37 k-points) to 2.4 min (bands at 98 k-points) on 16 vCPUs (AMD EPYC), summing to 5.0 min.", "PBEsol+U DFPT permittivity and Born charges with their ground state (40 atoms, 80 k-points, further k-points of its own for the field's response, spin-polarised): 6.0 min on 16 vCPUs (AMD EPYC).", "phono3py and FourPhonon, phonon Boltzmann transport with three-phonon scattering and randomly sampled four-phonon processes, after a fit of force constants to given forces (20 atoms, 315 three-phonon q-points): 5.3 min on 16 vCPUs (AMD EPYC).", "Together these used 74 vCPU-hours."]}}